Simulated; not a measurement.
{"formula": "Mg2CrV3S8", "space_group": "R-3m", "property": "effective masses", "method": {"name": "r²SCAN without spin–orbit coupling or phonons, as the bare bands' conductivity masses, averaged over each edge's carriers at 300 K", "program": "The DFT code and BoltzTraP2 26.3.1", "known_error": "We have no test on magnets or on bands as narrow as its holes', whose masses depend strongly on the functional, and whose real carriers often hop as small polarons."}, "notes": ["A carrier's mass is the harmonic mean over directions.", "The distance to the next band is the least at one k-point, among the states within 0.1 eV of the edge.", "A density-of-states mass is that of one band with both spins which would hold as many carriers.", "The moments are held in their order, which a real crystal may have lost at 300 K. Another order, even of nearly the same energy, can halve or double a heavy mass.", "Coordinates of k are in the reciprocal axes of the conventional cell.", "The remaining notes are on the crystal's structure and ground state.", "r²SCAN can choose the wrong magnetic order, or give one to a crystal that really has none."], "caution": "Some of these results are doubtful; see the notes after them.", "structure": {"cell": {"a": 7.176, "c": 18.021}, "sites": [["Mg", "6c", 0, 0, 0.3744], ["Cr", "3a", 0, 0, 0], ["V", "9d", 0.5, 0, 0.5], ["S", "6c", 0, 0, 0.2389], ["S", "18h", 0.1503, 0.8497, 0.0855]], "relaxed_in": "r²SCAN", "starting_structure": "a calculated one from the Alexandria database"}, "values": {"electron_mass_mₑ": 2.9, "electron_masses_by_direction_mₑ": {"in the ab plane": 2.1, "along c": 12}, "electron_density_of_states_mass_mₑ": 3.6, "effective_density_of_conduction_states_at_300_K_per_cm3": 1.7e+20, "conduction_bottom_at": "Γ", "distance_to_the_next_conduction_band_of_its_spin_eV": 0.0, "distance_to_the_conduction_bottom_of_the_other_spin_eV": 0.6, "hole_mass_mₑ": 3.1, "hole_masses_by_direction_mₑ": {"in the ab plane": 3.8, "along c": 2.2}, "hole_density_of_states_mass_mₑ": 5.2, "effective_density_of_valence_states_at_300_K_per_cm3": 3e+20, "valence_top_at": "near k = (0.03, 0.28, 1.47)", "distance_to_the_next_valence_band_of_its_spin_eV": 0.1, "distance_to_the_valence_top_of_the_other_spin_eV": 0.78}, "ground_state": {"method": "r²SCAN", "program": "dft", "energy_above_hull_meV_per_atom": 42, "magnetic_order": "ferromagnetic"}, "notes_on_the_results": {"notes": ["Two bands of one spin meet at the conduction bottom, to within 5 meV.", "HSE06 puts the valence top at Γ, so the holes' masses may differ from these.", "The gap of these bands, 0.28 eV, is well under HSE06's, 1.91, but HSE06 can overstate the gaps of such compounds, so either may be the nearer.", "The real crystal may be a metal, without these band edges.", "The remaining notes are on the crystal's structure and ground state.", "The crystal's relaxation began in space group R3m with 14 atoms in the primitive cell, and ended within 0.03 Å of the higher symmetry of space group R-3m.", "Calculated moments can open a gap as narrow as this crystal's in one that is really a metal, as r²SCAN's do in TaSe₂, though a real gap may also be wider."]}, "run_times": {"this_property": ["r²SCAN single point with band energies, 5 runs (14 atoms, 162 k-points, spin-polarised): from 15 s (bands at 32 k-points) to 94 s (bands at 320 k-points) on 16 vCPUs (AMD EPYC), summing to 4.4 min.", "r²SCAN single point with band energies (14 atoms, 162 k-points, bands at 1 k-point, spin-polarised): 31 s on 4 vCPUs (AMD EPYC).", "BoltzTraP2, band interpolation and Boltzmann transport (14 atoms, 8 bands, 406 irreducible k-points): 6 s on 4 vCPUs (AMD EPYC).", "Together these used 73 vCPU-minutes."]}}